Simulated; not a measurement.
{"fragment": "H", "formula": "H", "covered_by": "Br*, 12 in the cell, or 8.6 a nm²", "face": "Al₃Ti(110)", "about": "Part of a network of reactions for the thermal atomic layer deposition of Al3Ti on itself. The slab was cut from the crystal at rev-vdW-DF2's lattice (a = 3.833, c = 8.610 Å), and is 8.1 Å thick, with its lowest 57% of atoms held and Al outermost. In rev-vdW-DF2 it had the lowest surface energy of 23 endings of 9 low-index faces that aren't polar, each in its smallest cell, at chemical potentials midway between those of the film's equilibria with its two neighbouring solids. In rev-vdW-DF2's tests of this slab with Cl, CO and an adatom, a finer k-mesh than the energies' moved an energy of adsorption by up to 0.03 eV (1.9%), a wider cell (where the site was the same) by 0.007 eV (0.5%), and more held layers by 0.07 eV (4.5%), where the percentages are of those energies' mean size.", "method": "Plane-wave PAW DFT in our DFT code. rev-vdW-DF2 made the structures and vibrations, from starts that learned potentials proposed, and r²SCAN+rVV10, optB88-vdW and RPBE are single points on those structures. optB88-vdW is close kin to rev-vdW-DF2, so their agreement shows little. RPBE has no dispersion, so it binds large fragments too weakly, to the slab and to each other. A star marks what is adsorbed. Energies are electronic, with no zero-point energy unless they say so. PET-MAD ran with D3 dispersion. The slab is Al66Ti18, with its lowest 48 atoms held, in a cell of 1.40 nm² by 25 Å, with a dipole correction. Its k-mesh is 2×2 shifted for structures and 3×3 shifted for energies, which are extrapolated from a Gaussian smearing of 0.2 eV. Each energy had a search for lower electronic states. rev-vdW-DF2's also tested for a magnet, and the other methods have spin only where it found one. In a bond or a structure the slab's atoms are marked (s) and the layer's (l), and z is from the slab's highest atom under the layer alone. Atoms count as bonded within 1.22 times the sum of their covalent radii plus 0.1 Å, and hollows of different stacking aren't told apart. Wavenumbers are with the slab held still, so by the reduced mass the stretch of a bond to one of its atoms is too low, by up to about half where that atom is much the lighter. The layer is held still too, so the stretch of a heavy atom's bond to one of its light atoms can be several times too low. The layer's copies are spectators, and whatever the equation names is added to them. Every structure has that same count, which stay whole on the slab but are arranged anew, and its energy is taken against the layer alone, as its own search arranged it, which needn't be the lowest way. What is added can squeeze the spectators into the rest of a small cell, which can cost more than on a wide face at this coverage. Only a metal atom that is added, bare or in a complex, may bond to spectators, and not if one of its ligands is their like. Any other bond to one counts as another species, and so as another step. Whether such a layer would form, or last at a process's temperature, isn't tested here.", "the_layer_alone_in_rev-vdW-DF2": {"copies_by_their_bonds": {"Br to 2 Al and 1 Ti": 5, "Br to 1 Al": 4, "Br to 2 Al": 3}, "it_rebuilds_the_face": "It moves atoms of the slab by up to about 1.6 Å."}, "known_errors": ["Against 9 binding energies of H, O and small molecules on Ru, Rh and Ir, derived from measurements, the mean absolute error was 0.33 eV (29% of the mean size) in rev-vdW-DF2, 0.49 (43%) in r²SCAN+rVV10, 0.33 (29%) in optB88-vdW and 0.29 (25%) in RPBE. In rev-vdW-DF2, all of them were too strong. RPBE's error is mostly that of NH₃ and two alkanes, which it binds too weakly or not at all. In rev-vdW-DF2, 7 differences between them of over 0.2 eV (0.61 on average) were 25% off, and 100% had the right sign. So rev-vdW-DF2 missed our pass mark (0.2 eV and 25%, with differences under 50% off and 85% right in sign). Trends between faces are barely tested. No measured case had a halogen, a precursor or a large ligand, or was on Mo or a compound.", "That check is of clean faces. Among spectators only two values were checked, water's binding among O on Ru and CO's barrier to burning among O on Rh (with 0.44 of a layer, against the measured 0.5), and the mean absolute error was 0.18 eV (20% of the mean size) in rev-vdW-DF2, 0.33 (37%) in r²SCAN+rVV10, 0.18 (21%) in optB88-vdW and 0.27 (30%) in RPBE. These are too few for a pass.", "A lower arrangement may exist. A fragment that is no step's reactant has seldom had such a start.", "Of 161 random states and tops on covered faces, a search twice as long from another seed found one lower by over 0.1 eV for 29 (18%), by 1.12 eV at most, and only a higher one for 25. It found one for 1 of the 2 that had none.", "In 14 random cases with no spin in the narrower cells, VASP's r²SCAN+rVV10 gave the saddles' heights over their two ends within 0.008 eV of this program's on average (1.0% of their mean size), and 0.04 eV at worst."], "search": "The learned potential PET-MAD relaxed 124 starts, and then 96 changes to the lowest. Some were set aside, as it bonded to a spectator (8 starts); one of the slab's atoms left its site (7 starts); a spectator rose out of contact with the slab (3 starts). Another learned potential relaxed the lowest again. DFT relaxed 5 of the proposed structures.", "reaction": "0.5 H2(g) → H*", "its_energy_eV": {"covered": {"rev-vdW-DF2": -0.68, "r²SCAN+rVV10": -0.78, "optB88-vdW": -0.67, "RPBE": -0.51, "range": "0.27 eV, 41% of their mean size (0.11 eV without RPBE)", "signs": "agree"}, "clean": {"rev-vdW-DF2": -0.15, "r²SCAN+rVV10": -0.18, "optB88-vdW": -0.14, "RPBE": 0.01}}, "rise_from_the_clean_face_eV": {"rev-vdW-DF2": -0.53, "r²SCAN+rVV10": -0.6, "optB88-vdW": -0.53, "RPBE": -0.52, "range": "0.08 eV, 15% of their mean size (0.07 eV without RPBE)", "signs": "agree"}, "in_rev-vdW-DF2": {"bonded": "H to 2 Al and 1 Ti", "bonded_on_the_clean_face": "H to 2 Al and 1 Ti", "bonds_to_the_slab_Å": {"H1–Ti(s)": [1.81], "H1–Al(s)": [1.84, 2.0]}, "bader_charge_e": -0.76, "work_function_eV": {"the_layer_alone": 5.36, "with_it": 5.37}, "wavenumbers_cm-1": "435 938 1489", "to_the_nearest_spectators_Å": ["H1–Br(l) 2.78", "H1–Br(l) 3.29", "H1–Br(l) 3.77"], "structure_Å": "H1 0.00 0.00 -0.75; Ti(s) -0.03 -0.76 -2.39; Al(s) 1.05 -1.61 -0.20; Al(s) -1.14 1.42 -1.06; Br(l) -0.16 2.04 1.13; Br(l) 1.23 -1.21 2.05; Br(l) -2.35 -2.27 1.12"}, "notes_on_the_results": {"doubts": ["H*, with the layer, moves an atom of the slab by about 2.05 Å, so it doesn't simply lie on the face as that was cut."]}, "run_times": ["a search for a fragment's layers with the learned potential PET-MAD (102 atoms): 3,345 s on 16 vCPUs (AMD EPYC).", "anneals by molecular dynamics, and relaxations with a learned potential, and not DFT (96 atoms): 150 s on one shared H100.", "relaxations with a learned potential, and not DFT, 2 runs (96 to 97 atoms): 1 s each on one shared H100.", "rev-vdW-DF2 relaxation of a slab in our DFT code, 10 runs (96 to 97 atoms): 49 to 360 s each on 16 vCPUs (AMD EPYC, Intel Xeon).", "rev-vdW-DF2 single point on a slab in our DFT code, with a search for lower electronic states, 5 runs (96 to 97 atoms): 23 to 554 s each on 16 vCPUs (AMD EPYC, Intel Xeon).", "a search for a fragment's poses with the learned potential PET-MAD (85 atoms): 64 s on 16 vCPUs (Intel Xeon).", "a search for a fragment's poses among spectators with the learned potential PET-MAD (97 atoms): 1,234 s on 16 vCPUs (Intel Xeon).", "r²SCAN+rVV10 single point on a slab in our DFT code, with a search for lower electronic states, 3 runs (96 to 97 atoms): 163 to 199 s each on 16 vCPUs (AMD EPYC, Intel Xeon).", "optB88-vdW single point on a slab in our DFT code, with a search for lower electronic states, 3 runs (96 to 97 atoms): 37 to 132 s each on 16 vCPUs (AMD EPYC, Intel Xeon).", "RPBE single point on a slab in our DFT code, with a search for lower electronic states, 3 runs (96 to 97 atoms): 25 to 49 s each on 16 vCPUs (AMD EPYC, Intel Xeon).", "rev-vdW-DF2 force constants of an adsorbate by finite differences in our DFT code (97 atoms): 180 s on 16 vCPUs (Intel Xeon)."]}